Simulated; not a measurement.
{"material": "Ho on AlGaAs₂(001)", "family": "semiconductors under one contact", "design": {"semiconductor": "AlGaAs2", "face": "(001)", "contact": "Ho"}, "name": "Ho on AlGaAs₂(001)", "semiconductor": "AlGaAs2", "semiconductor_face": "(001)", "contact": "Ho", "contact_structure": "hcp", "contact_space_group": "P6_3/mmc", "spin": "none, so any magnetic order is left out", "terminating_element": null, "segregated_element": null, "method": "Periodic cells of alternating semiconductor and contact, each with two interfaces and its own orientation of the contact, which takes the strain. The learned potential PET-MAD chose each cell's endings and arrangement. Our DFT code then relaxed all but the semiconductor's middle in r²SCAN (PAW, 480 eV). A barrier joins r²SCAN's Fermi level to the bulk's HSE06 band edges through the electrostatic potential in that middle, with spin–orbit coupling in the valence edge. It and the interface energy are means of the cell's two interfaces. The interface energy is against the bulk semiconductor and the strained contact, whose strain energy is the learned potential's, at the chemical potentials given, which are in the middle of any range that is left free, and against the pure element for any added atoms. That with no reservoir has each cell at the potentials that favour it least, of those that the two crystals allow with the difference between the two mixed elements held as given. A relaxation has settled once its forces are under 0.12 eV/Å and the next step promises under 0.03 eV, or once they are under 0.35 eV/Å and two steps have gained under 0.03 eV.", "check_against_measurements": {"summary": "The calculated electron barriers were compared with 84 published values, for cleanly laid metals and a few silicides on 16 semiconductors, and their difference between two semiconductors under one contact was 0.42 eV off (root mean square), or 0.38 eV without two partly finished cases. Diamond, SiC, GaN and ZnO were then set aside, as their barriers had been 0.6 to 1.2 eV off in separate checks of changing the contact, and on the other eleven it was 0.30 eV off, against 0.58 eV for predicting none, with barriers that were 0.16 eV too low on average, and nearly 0.4 eV on ZnS, ZnTe and CdTe. The difference between two contacts on one III–V crystal was worse than predicting none, and so was that between two nitrides or other such compounds on Si or Ge. On Ge, counting a later comparison, six of the seven contacts that were calculated under 0.35 eV measure 0.49 to 0.60. The ordered alloys, InAs, GaSb, AlSb, AlP, BP, BAs, BeTe, CdSe, the polar faces of CdS, compound contacts on any of these but Si and Ge, hole barriers, interface energies and the effect of changing the face are unchecked.", "properties": {"electron barrier": {"bar": "missed, with an error in a change of 0.42 eV, against a bar of 0.40 and 1.50 for predicting no change, once two partly finished cases are counted", "least_change_taken_as_resolved": "0.45 eV"}}, "failed": {"a barrier's change between two contacts on one III–V crystal": "an error in a change of 0.22 eV, against a bar of 0.40 and 0.17 for predicting no change", "a barrier's change between two nitrides or other such compounds on Si or Ge": "an error in a change of 0.36 eV, against a bar of 0.40 and 0.26 for predicting no change"}}, "known_limit": "Where our DFT code holds a lanthanide's 4f shell in the core, it uses pslibrary's PAW files with an added f projector. That projector was set by agreement with VASP, so a repeat in VASP isn't wholly independent.", "notes": ["arsenic's chemical potential is against its layers as r²SCAN relaxed them, which lie much further apart than in grey arsenic", "the 4f electrons of Ho are held in the core, as for a trivalent atom", "every interface is clean and at 0 K; the search lets the outer 3 to 4 Å of each crystal mix, which for a reactive metal can take up most or all of the contact, as that may be only 11 Å thick", "the search is short and can miss the lowest arrangement, and the barriers have no image lowering or band bending", "the k-mesh is shifted to leave out the zone's centre, so states at a band's very edge aren't sampled; a negative barrier means that the Fermi level lies in the band, and its size is rough", "VASP supplied the band edges' small steps from the k-mesh to the true extrema, and the spin–orbit shift", "the learned potential was given Y in place of Ho", "the two mixed elements' chemical potentials differ as the energies of formation of AlAs and GaAs do, or as nearly as the contact allows", "AlGaAs₂ is an ordered crystal, which stands for the alloy with equal parts", "a parent compound's calculated gap is 0.2 to 0.4 eV too narrow, so this crystal's is probably narrower than the real alloy's"], "caution": "Some of these results are doubtful; see the notes after them.", "electron_barrier_eV": 0.32, "hole_barrier_eV": 1.42, "hse06_band_gap_eV": 1.74, "interface_energy_J_per_m2": -2.85, "interface_energy_with_no_reservoir_J_per_m2": -2.57, "values_are": "means over the cells", "cells_without_a_result": 0, "barrier_standard_error_eV": 0.1, "barrier_standard_error_is": "from the 0.14 eV by which such a contact's cells usually scatter", "chemical_potentials_against_the_elements_eV": {"Al": -0.79, "Ga": -0.45, "As": -0.45, "Ho": 0.0}, "cells": [{"contact_face": "(10-10)", "contact_strains_percent": [4.9, 2.1], "area_angstrom2": 64.5, "formula": "Al16As38Ga16Ho28", "electron_barrier_eV": 0.33, "hole_barrier_eV": 1.41, "interface_energy_J_per_m2": -2.92, "rough_electron_barriers_at_the_semiconductors_upper_and_lower_faces_from_the_field_in_its_middle_eV": [0.2, 0.46], "k_mesh": [6, 2, 1], "largest_force_eV_per_angstrom": 0.092, "relaxation_settled": true, "thickest_mixed_layer_angstrom": 5.9, "contact_atoms": 28, "contact_atoms_over_3.6_angstrom_from_the_semiconductors": 1, "structure_from_the_learned_potential": {"lattice_angstrom": [[4.015, 4.015, 0.0], [-8.029, 8.029, 0.0], [-0.652, -0.615, 37.566]], "species": ["Ho", "Ho", "Ho", "As", "As", "As", "As", "Ho", "Ho", "Ho", "Ho", "As", "Al", "As", "Al", "Al", "Al", "Ho", "Ho", "As", "As", "As", "As", "Ga", "Ga", "Ga", "Ga", "As", "As", "As", "As", "Al", "Al", "Al", "Al", "As", "As", "As", "As", "Ga", "Ga", "Ga", "Ga", "As", "As", "As", "As", "Al", "Al", "Al", "Al", "As", "As", "As", "As", "Ga", "Ga", "Ga", "Ga", "As", "As", "As", "As", "Al", "Al", "Al", "Al", "As", "As", "As", "As", "Ho", "Ho", "Ho", "Ho", "Ga", "Ga", "Ga", "As", "As", "Ga", "Ho", "Ho", "Ho", "Ho", "Ho", "Ho", "As", "As", "Ho", "Ho", "Ho", "Ho", "Ho", "Ho", "Ho", "Ho", "Ho"], "cartesian_positions_angstrom": [[-2.993, 3.353, -16.617], [-5.599, 5.977, -16.67], [-0.271, 0.644, -15.932], [-3.194, 5.812, -15.159], [1.574, 2.664, -15.136], [-3.03, 10.394, -14.261], [1.595, 5.998, -14.175], [-4.728, 8.154, -13.9], [-0.874, 4.432, -13.936], [2.855, 3.628, -12.57], [-0.758, 8.492, -13.161], [-2.618, 6.497, -12.036], [0.672, 6.093, -11.759], [-6.343, 8.903, -11.657], [-5.162, 6.646, -11.007], [2.142, 5.092, -9.887], [2.049, 2.365, -9.731], [-1.987, 4.347, -10.121], [-1.963, 8.023, -9.621], [0.045, 6.011, -8.687], [-3.859, 9.999, -8.623], [-0.04, 2.088, -8.511], [-3.966, 6.036, -8.698], [-7.987, 7.976, -7.153], [0.006, 4.074, -7.044], [-4.093, 8.051, -7.108], [0.028, 8.031, -7.071], [-2.03, 8.013, -5.707], [-6.039, 8.025, -5.664], [2.045, 4.016, -5.697], [-2.007, 4.034, -5.659], [-2.007, 6.022, -4.256], [-2.007, 10.037, -4.256], [2.007, 2.007, -4.256], [2.007, 6.022, -4.256], [0.0, 6.022, -2.844], [-4.015, 6.022, -2.844], [-4.015, 10.037, -2.844], [0.0, 2.007, -2.844], [0.0, 8.029, -1.422], [-4.015, 8.029, -1.422], [0.0, 0.0, -1.422], [0.0, 4.015, -1.422], [-2.007, 8.029, 0.0], [-6.022, 8.029, 0.0], [2.007, 4.015, 0.0], [-2.007, 4.015, 0.0], [-2.007, 6.022, 1.411], [-2.007, 10.037, 1.411], [2.007, 2.007, 1.411], [2.007, 6.022, 1.411], [0.0, 6.022, 2.822], [-4.015, 6.022, 2.822], [-4.015, 10.037, 2.822], [0.0, 2.007, 2.822], [0.0, 8.029, 4.245], [-4.015, 8.029, 4.245], [0.0, 0.0, 4.245], [0.0, 4.015, 4.245], [-2.013, 8.1, 5.679], [-6.02, 8.026, 5.7], [2.014, 3.931, 5.682], [-2.009, 4.0, 5.717], [-2.009, 6.098, 7.016], [2.012, 5.922, 7.038], [-6.026, 6.061, 7.145], [-6.015, 9.988, 7.15], [-4.022, 6.119, 8.628], [-0.017, 5.991, 8.582], [0.031, 1.945, 8.681], [-4.011, 10.101, 8.73], [-2.049, 4.004, 9.302], [-1.775, 7.965, 10.0], [1.973, 4.124, 9.98], [-6.045, 8.043, 10.184], [-3.427, 5.734, 11.304], [-0.338, 2.726, 11.324], [-3.968, 9.72, 11.304], [-2.899, 3.078, 12.026], [-0.142, 0.413, 12.304], [-5.67, 5.856, 12.362], [-0.913, 5.215, 12.728], [1.862, 2.453, 13.156], [-3.508, 7.725, 13.402], [-1.546, 1.95, 14.444], [-4.236, 4.389, 14.427], [-6.855, 7.259, 14.682], [0.4, 4.082, 14.976], [-4.822, 9.314, 15.313], [-4.248, 7.309, 17.147], [1.039, 2.074, 16.942], [-1.623, 4.807, 16.815], [-3.734, 10.807, 18.107], [1.739, 5.394, 17.968], [-0.889, 8.06, 17.904], [-5.681, 8.822, 20.141], [-0.218, 3.351, 20.034], [-2.842, 5.999, 19.955]]}, "structure_relaxed_in_r2scan": {"lattice_angstrom": [[4.015, 4.015, 0.0], [-8.029, 8.029, 0.0], [-0.67, -0.638, 37.221]], "species": ["Ho", "Ho", "Ho", "As", "As", "As", "As", "Ho", "Ho", "Ho", "Ho", "As", "Al", "As", "Al", "Al", "Al", "Ho", "Ho", "As", "As", "As", "As", "Ga", "Ga", "Ga", "Ga", "As", "As", "As", "As", "Al", "Al", "Al", "Al", "As", "As", "As", "As", "Ga", "Ga", "Ga", "Ga", "As", "As", "As", "As", "Al", "Al", "Al", "Al", "As", "As", "As", "As", "Ga", "Ga", "Ga", "Ga", "As", "As", "As", "As", "Al", "Al", "Al", "Al", "As", "As", "As", "As", "Ho", "Ho", "Ho", "Ho", "Ga", "Ga", "Ga", "As", "As", "Ga", "Ho", "Ho", "Ho", "Ho", "Ho", "Ho", "As", "As", "Ho", "Ho", "Ho", "Ho", "Ho", "Ho", "Ho", "Ho", "Ho"], "cartesian_positions_angstrom": [[-2.991, 3.413, -16.553], [-5.63, 6.024, -16.587], [-0.281, 0.713, -16.045], [-3.262, 5.882, -15.095], [1.518, 2.708, -15.02], [-3.041, 10.384, -14.138], [1.549, 6.131, -14.07], [-4.835, 8.24, -13.93], [-0.86, 4.526, -13.986], [2.816, 3.707, -12.589], [-0.799, 8.535, -13.108], [-2.766, 6.592, -12.038], [0.58, 6.118, -11.661], [-6.366, 8.872, -11.601], [-5.205, 6.647, -10.979], [2.122, 5.13, -9.865], [2.066, 2.376, -9.73], [-1.916, 4.407, -10.251], [-1.924, 8.011, -9.642], [0.039, 5.98, -8.618], [-3.827, 9.988, -8.61], [-0.031, 2.083, -8.49], [-3.928, 5.997, -8.671], [-7.97, 7.977, -7.153], [-0.011, 4.06, -7.029], [-4.058, 8.021, -7.122], [0.036, 8.023, -7.077], [-2.016, 8.014, -5.692], [-6.017, 8.023, -5.663], [2.049, 4.012, -5.685], [-2.018, 4.023, -5.638], [-2.007, 6.022, -4.256], [-2.007, 10.037, -4.256], [2.007, 2.007, -4.256], [2.007, 6.022, -4.256], [0.0, 6.022, -2.844], [-4.015, 6.022, -2.844], [-4.015, 10.037, -2.844], [0.0, 2.007, -2.844], [0.0, 8.029, -1.422], [-4.015, 8.029, -1.422], [0.0, 0.0, -1.422], [0.0, 4.015, -1.422], [-2.007, 8.029, 0.0], [-6.022, 8.029, 0.0], [2.007, 4.015, 0.0], [-2.007, 4.015, 0.0], [-2.007, 6.022, 1.411], [-2.007, 10.037, 1.411], [2.007, 2.007, 1.411], [2.007, 6.022, 1.411], [0.0, 6.022, 2.822], [-4.015, 6.022, 2.822], [-4.015, 10.037, 2.822], [0.0, 2.007, 2.822], [0.0, 8.029, 4.245], [-4.015, 8.029, 4.245], [0.0, 0.0, 4.245], [0.0, 4.015, 4.245], [-2.017, 8.092, 5.666], [-6.016, 8.017, 5.682], [2.015, 3.935, 5.664], [-2.009, 4.014, 5.707], [-2.038, 6.106, 7.044], [2.017, 5.929, 7.029], [-6.019, 6.046, 7.16], [-6.014, 9.985, 7.15], [-4.028, 6.112, 8.662], [-0.002, 5.984, 8.548], [0.029, 1.945, 8.639], [-4.015, 10.101, 8.718], [-2.048, 3.993, 9.334], [-1.747, 7.964, 10.074], [2.015, 4.122, 9.952], [-6.036, 8.059, 10.146], [-3.355, 5.692, 11.411], [-0.376, 2.777, 11.334], [-3.972, 9.668, 11.292], [-2.948, 3.119, 12.033], [-0.142, 0.433, 12.234], [-5.687, 5.925, 12.293], [-0.878, 5.213, 12.746], [1.856, 2.5, 13.097], [-3.465, 7.734, 13.435], [-1.558, 1.976, 14.358], [-4.219, 4.477, 14.324], [-6.864, 7.242, 14.603], [0.432, 4.071, 14.945], [-4.892, 9.336, 15.218], [-4.282, 7.337, 17.052], [1.027, 2.062, 16.863], [-1.627, 4.887, 16.676], [-3.748, 10.827, 17.941], [1.721, 5.425, 17.794], [-0.923, 8.111, 17.727], [-5.719, 8.866, 19.933], [-0.294, 3.406, 19.801], [-2.835, 6.024, 19.768]]}}, {"contact_face": "(10-10)", "contact_strains_percent": [-0.5, -3.1], "area_angstrom2": 96.7, "formula": "Al24As56Ga26Ho38", "electron_barrier_eV": 0.31, "hole_barrier_eV": 1.43, "interface_energy_J_per_m2": -2.78, "k_mesh": [4, 4, 1], "largest_force_eV_per_angstrom": 0.105, "relaxation_settled": true, "thickest_mixed_layer_angstrom": 6.5, "contact_atoms": 38, "contact_atoms_over_3.6_angstrom_from_the_semiconductors": 0, "structure_from_the_learned_potential": {"lattice_angstrom": [[4.015, 8.029, 0.0], [-8.029, 8.029, 0.0], [-2.17, 2.992, 36.68]], "species": ["Ho", "Ho", "Ho", "Ho", "As", "As", "Ga", "Ho", "Ho", "Ho", "Ho", "As", "Ga", "As", "As", "Ho", "As", "Ho", "Ho", "Ho", "Ho", "Al", "Al", "Al", "Al", "Al", "Al", "As", "As", "As", "As", "As", "As", "Ga", "Ga", "Ga", "Ga", "Ga", "Ga", "As", "As", "As", "As", "As", "As", "Al", "Al", "Al", "Al", "Al", "Al", "As", "As", "As", "As", "As", "As", "Ga", "Ga", "Ga", "Ga", "Ga", "Ga", "As", "As", "As", "As", "As", "As", "Al", "Al", "Al", "Al", "Al", "Al", "As", "As", "As", "As", "As", "As", "Ga", "Ga", "Ga", "Ga", "Ga", "Ga", "As", "As", "As", "As", "As", "As", "Al", "Al", "Al", "Al", "Al", "Al", "As", "As", "As", "As", "As", "As", "Ho", "Ga", "Ga", "Ga", "Ga", "Ho", "Ho", "Ho", "Ho", "As", "Ga", "Ho", "Ga", "As", "Ho", "As", "Ho", "As", "Ho", "Ho", "Ho", "As", "As", "Ho", "Ho", "As", "Ho", "Ho", "As", "Ho", "Ho", "Ho", "Ho", "Ho", "Ho", "Ho", "Ho", "Ho", "Ho"], "cartesian_positions_angstrom": [[-1.554, 5.208, -15.369], [1.854, 7.399, -15.788], [-2.6, 10.233, -15.163], [-6.239, 8.696, -15.261], [-0.598, 2.308, -15.55], [-3.584, 7.495, -15.145], [-3.565, 14.134, -15.094], [1.79, 4.117, -14.408], [-4.893, 4.98, -14.0], [1.483, 10.397, -13.396], [-0.087, 7.329, -12.818], [-1.476, 10.102, -12.468], [-2.186, 5.206, -12.383], [2.012, 5.476, -11.932], [-6.132, 9.847, -12.397], [3.867, 7.575, -12.45], [-2.088, 13.781, -11.71], [-3.91, 7.849, -12.221], [-3.923, 11.584, -11.366], [-0.014, 3.78, -10.89], [-0.107, 12.025, -10.538], [1.992, 9.38, -10.373], [-1.983, 6.472, -10.12], [-1.971, 9.218, -10.077], [2.018, 6.737, -9.818], [-5.993, 9.33, -9.888], [-6.005, 6.766, -9.551], [-3.939, 10.148, -8.684], [-0.023, 5.996, -8.618], [-0.056, 1.957, -8.648], [0.043, 9.874, -8.666], [-4.052, 14.082, -8.463], [-3.903, 6.022, -8.47], [3.99, 8.05, -7.055], [0.006, 3.967, -7.141], [-4.012, 12.062, -7.067], [-3.991, 8.118, -7.115], [-0.016, 7.974, -7.083], [0.016, 11.95, -7.087], [-1.996, 12.033, -5.688], [-6.007, 8.052, -5.703], [1.995, 4.004, -5.698], [1.985, 8.036, -5.667], [-1.985, 3.993, -5.703], [-2.009, 8.042, -5.682], [-2.007, 10.037, -4.256], [-6.022, 6.022, -4.256], [-6.022, 10.037, -4.256], [2.007, 6.022, -4.256], [2.007, 10.037, -4.256], [-2.007, 6.022, -4.256], [0.0, 10.037, -2.844], [-4.015, 6.022, -2.844], [-4.015, 10.037, -2.844], [-4.015, 14.051, -2.844], [0.0, 2.007, -2.844], [0.0, 6.022, -2.844], [0.0, 12.044, -1.422], [-4.015, 8.029, -1.422], [-4.015, 12.044, -1.422], [0.0, 0.0, -1.422], [0.0, 4.015, -1.422], [0.0, 8.029, -1.422], [-2.007, 12.044, 0.0], [-6.022, 8.029, 0.0], [2.007, 4.015, 0.0], [2.007, 8.029, 0.0], [-2.007, 4.015, 0.0], [-2.007, 8.029, 0.0], [-2.007, 10.037, 1.411], [-6.022, 6.022, 1.411], [-6.022, 10.037, 1.411], [2.007, 6.022, 1.411], [2.007, 10.037, 1.411], [-2.007, 6.022, 1.411], [0.0, 10.037, 2.822], [-4.015, 6.022, 2.822], [-4.015, 10.037, 2.822], [-4.015, 14.051, 2.822], [0.0, 2.007, 2.822], [0.0, 6.022, 2.822], [0.0, 12.044, 4.245], [-4.015, 8.029, 4.245], [-4.015, 12.044, 4.245], [0.0, 0.0, 4.245], [0.0, 4.015, 4.245], [0.0, 8.029, 4.245], [-1.991, 12.068, 5.688], [-6.029, 8.067, 5.7], [1.991, 3.945, 5.694], [2.008, 8.004, 5.652], [-2.001, 3.937, 5.705], [-1.998, 8.1, 5.677], [-2.018, 6.047, 6.947], [1.939, 5.984, 6.986], [-2.034, 14.091, 7.067], [-6.177, 10.014, 7.184], [2.052, 9.915, 7.145], [-1.922, 10.098, 7.142], [-0.035, 5.906, 8.41], [-3.999, 5.976, 8.495], [-4.033, 10.109, 8.518], [-4.113, 14.112, 8.453], [0.108, 10.141, 8.669], [-0.095, 1.929, 8.817], [-1.994, 4.203, 9.634], [-3.005, 7.996, 9.46], [-3.3, 12.241, 9.732], [-0.47, 7.868, 9.864], [-3.848, 15.711, 10.31], [1.608, 5.806, 10.788], [-5.968, 9.994, 10.879], [-5.214, 6.009, 11.108], [1.837, 9.283, 11.225], [-3.718, 8.313, 11.799], [-0.606, 3.951, 12.136], [-1.687, 10.339, 11.049], [-3.52, 4.02, 12.532], [-4.227, 12.354, 12.226], [-1.514, 6.718, 12.932], [1.233, 7.361, 13.385], [-4.011, 15.22, 13.226], [0.568, 1.923, 13.379], [1.61, 4.42, 14.302], [-4.45, 9.1, 14.256], [-2.173, 2.336, 14.532], [-2.168, 7.795, 15.701], [-5.987, 6.86, 15.241], [-2.288, 12.137, 14.29], [-3.516, 5.293, 15.792], [-0.68, 4.355, 16.194], [0.698, 7.298, 16.144], [0.584, 1.37, 16.272], [-4.438, 11.102, 16.374], [1.304, 4.231, 18.268], [-1.335, 10.16, 17.161], [-3.827, 13.903, 17.226], [-2.05, 2.79, 18.203], [-4.51, 8.189, 17.533], [-3.74, 10.945, 19.363], [1.649, 7.492, 19.365], [-5.278, 5.492, 19.651], [0.901, 0.728, 19.589], [-1.657, 6.421, 18.704]]}, "structure_relaxed_in_r2scan": {"lattice_angstrom": [[4.015, 8.029, 0.0], [-8.029, 8.029, 0.0], [-2.141, 2.941, 36.37]], "species": ["Ho", "Ho", "Ho", "Ho", "As", "As", "Ga", "Ho", "Ho", "Ho", "Ho", "As", "Ga", "As", "As", "Ho", "As", "Ho", "Ho", "Ho", "Ho", "Al", "Al", "Al", "Al", "Al", "Al", "As", "As", "As", "As", "As", "As", "Ga", "Ga", "Ga", "Ga", "Ga", "Ga", "As", "As", "As", "As", "As", "As", "Al", "Al", "Al", "Al", "Al", "Al", "As", "As", "As", "As", "As", "As", "Ga", "Ga", "Ga", "Ga", "Ga", "Ga", "As", "As", "As", "As", "As", "As", "Al", "Al", "Al", "Al", "Al", "Al", "As", "As", "As", "As", "As", "As", "Ga", "Ga", "Ga", "Ga", "Ga", "Ga", "As", "As", "As", "As", "As", "As", "Al", "Al", "Al", "Al", "Al", "Al", "As", "As", "As", "As", "As", "As", "Ho", "Ga", "Ga", "Ga", "Ga", "Ho", "Ho", "Ho", "Ho", "As", "Ga", "Ho", "Ga", "As", "Ho", "As", "Ho", "As", "Ho", "Ho", "Ho", "As", "As", "Ho", "Ho", "As", "Ho", "Ho", "As", "Ho", "Ho", "Ho", "Ho", "Ho", "Ho", "Ho", "Ho", "Ho", "Ho"], "cartesian_positions_angstrom": [[-1.517, 5.225, -15.37], [1.765, 7.21, -15.769], [-2.561, 10.224, -15.127], [-6.227, 8.7, -15.155], [-0.594, 2.281, -15.502], [-3.574, 7.498, -15.051], [-3.549, 14.156, -14.981], [1.671, 4.057, -14.276], [-4.828, 4.952, -13.916], [1.495, 10.34, -13.361], [-0.109, 7.299, -12.818], [-1.437, 10.092, -12.493], [-2.183, 5.126, -12.384], [1.999, 5.424, -11.848], [-6.186, 9.793, -12.327], [3.814, 7.534, -12.393], [-2.131, 13.722, -11.671], [-3.937, 7.779, -12.166], [-3.911, 11.48, -11.434], [-0.029, 3.742, -10.846], [-0.113, 12.016, -10.539], [1.968, 9.343, -10.359], [-1.934, 6.438, -10.156], [-2.018, 9.191, -10.127], [2.035, 6.725, -9.779], [-5.978, 9.303, -9.849], [-6.021, 6.72, -9.524], [-3.933, 10.185, -8.687], [-0.012, 5.983, -8.583], [-0.075, 1.94, -8.62], [0.006, 9.87, -8.677], [-4.06, 14.084, -8.392], [-3.871, 6.022, -8.487], [3.985, 8.054, -7.023], [0.014, 3.956, -7.134], [-4.015, 12.043, -7.043], [-3.973, 8.139, -7.145], [-0.022, 7.977, -7.093], [0.013, 11.941, -7.107], [-1.985, 12.038, -5.666], [-5.992, 8.053, -5.694], [1.99, 4.008, -5.661], [1.97, 8.041, -5.651], [-1.992, 3.994, -5.688], [-2.011, 8.043, -5.672], [-2.007, 10.037, -4.256], [-6.022, 6.022, -4.256], [-6.022, 10.037, -4.256], [2.007, 6.022, -4.256], [2.007, 10.037, -4.256], [-2.007, 6.022, -4.256], [0.0, 10.037, -2.844], [-4.015, 6.022, -2.844], [-4.015, 10.037, -2.844], [-4.015, 14.051, -2.844], [0.0, 2.007, -2.844], [0.0, 6.022, -2.844], [0.0, 12.044, -1.422], [-4.015, 8.029, -1.422], [-4.015, 12.044, -1.422], [0.0, 0.0, -1.422], [0.0, 4.015, -1.422], [0.0, 8.029, -1.422], [-2.007, 12.044, 0.0], [-6.022, 8.029, 0.0], [2.007, 4.015, 0.0], [2.007, 8.029, 0.0], [-2.007, 4.015, 0.0], [-2.007, 8.029, 0.0], [-2.007, 10.037, 1.411], [-6.022, 6.022, 1.411], [-6.022, 10.037, 1.411], [2.007, 6.022, 1.411], [2.007, 10.037, 1.411], [-2.007, 6.022, 1.411], [0.0, 10.037, 2.822], [-4.015, 6.022, 2.822], [-4.015, 10.037, 2.822], [-4.015, 14.051, 2.822], [0.0, 2.007, 2.822], [0.0, 6.022, 2.822], [0.0, 12.044, 4.245], [-4.015, 8.029, 4.245], [-4.015, 12.044, 4.245], [0.0, 0.0, 4.245], [0.0, 4.015, 4.245], [0.0, 8.029, 4.245], [-1.993, 12.072, 5.682], [-6.031, 8.065, 5.682], [1.991, 3.968, 5.673], [2.002, 8.047, 5.651], [-2.003, 3.954, 5.681], [-2.0, 8.109, 5.675], [-2.025, 6.05, 6.959], [1.942, 6.016, 6.988], [-2.026, 14.095, 7.084], [-6.188, 10.028, 7.17], [2.054, 9.964, 7.18], [-1.918, 10.112, 7.164], [-0.033, 5.89, 8.386], [-4.002, 5.956, 8.497], [-4.049, 10.106, 8.472], [-4.108, 14.144, 8.445], [0.1, 10.171, 8.681], [-0.075, 1.967, 8.796], [-1.961, 4.238, 9.689], [-3.036, 8.005, 9.446], [-3.344, 12.223, 9.69], [-0.549, 7.795, 9.902], [-3.842, 15.704, 10.363], [1.58, 5.785, 10.797], [-5.957, 10.093, 10.884], [-5.253, 5.999, 11.116], [1.748, 9.213, 11.105], [-3.694, 8.324, 11.78], [-0.424, 3.876, 12.075], [-1.699, 10.396, 11.069], [-3.627, 4.026, 12.498], [-4.21, 12.44, 12.198], [-1.522, 6.568, 12.911], [1.212, 7.35, 13.293], [-4.041, 15.221, 13.284], [0.721, 1.88, 13.399], [1.68, 4.43, 14.267], [-4.464, 9.021, 14.23], [-2.069, 2.438, 14.344], [-2.117, 7.74, 15.618], [-5.964, 6.829, 15.215], [-2.284, 12.162, 14.254], [-3.535, 5.252, 15.83], [-0.672, 4.364, 16.103], [0.926, 7.463, 16.087], [0.57, 1.305, 16.213], [-4.451, 11.099, 16.232], [1.32, 4.169, 18.122], [-1.318, 10.116, 17.035], [-3.89, 13.898, 17.141], [-2.021, 2.646, 18.069], [-4.496, 8.18, 17.42], [-3.766, 10.924, 19.126], [1.574, 7.401, 19.311], [-5.228, 5.428, 19.422], [0.82, 0.726, 19.436], [-1.61, 6.423, 18.485]]}}], "notes_on_the_results": {"notes": ["in cells 1 and 2 the two interfaces together are rich in the semiconductor's anions, as the search could choose among a face's endings and add atoms; a real contact with fewer to draw on could have another barrier", "in cell 2 none of the contact's atoms is clear of the semiconductor's, so the Fermi level is the reacted layer's, which needn't be a metal", "in all of its cells the two crystals have mixed, so the interface isn't abrupt: the barrier there is that of the mixed layer found, and not of the contact's own crystal and face, and the interface energy includes the heat of that reaction, as far as this thin cell and short search let it go", "the search could add or remove atoms at the chemical potentials given, as if from a reservoir, and the interface energy includes what that gained; had the two crystals been their only source, with pure elements left over or the alloy's proportions shifted, the same cells would give −2.57 J/m², or less if those elements reacted in turn", "in cell 2 the thin contact has sheared, changed its structure or lost its order, as most atoms in its middle have left its crystal's sites, and the interface energy includes what that gained", "along (001) this ordered alloy is a stack of pure planes, and the search tried only three of each face's four endings, so which parent compound's layer meets the contact, and a surplus of up to a plane, may come from that limit or from only a slight preference"]}, "run_times": ["structure search with the learned potential PET-MAD, 3 runs (98 to 150 atoms): 466 to 884 s each on 16 vCPUs (AMD EPYC).", "r²SCAN relaxation in our DFT code, 2 runs (98 to 144 atoms): 198 to 330 s each on 16 vCPUs (Intel Xeon).", "r²SCAN single point in our DFT code (98 atoms): 602 s on 16 vCPUs (Intel Xeon).", "r²SCAN single point in our DFT code (144 atoms): 297 s on 60 vCPUs (Intel Xeon)."]}